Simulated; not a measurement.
{"formula": "Ba3Sr3As2P4", "space_group": "P-62m", "property": "Bader charges", "method": {"name": "r²SCAN+rVV10, with Bader's analysis of the density", "program": "our DFT code", "known_error": "In our tests on over 100 crystals, our DFT code's and VASP's mean charges of an element differed by 0.01 e in the median, and by about 0.3 e at most, in perchlorates, where our DFT code's match a calculation with all the electrons."}, "notes": ["A Bader charge is not an oxidation state: in a salt it's usually smaller, and in an alloy it also counts how the atoms share the space.", "Our own script averages the atoms' charges, and gives any maximum of the density on a bond between two like atoms of a non-metal or metalloid to those atoms."], "caution": "The crystal's structure or ground state is in some doubt; see the notes after the results.", "values": {"mean_charges_e": {"Ba": 1.26, "Sr": 1.44, "As": -1.33, "P": -1.36}, "mean_basin_volumes_Å3": {"Ba": 28.4, "Sr": 22.8, "As": 38.6, "P": 37.6}}, "structure": {"cell": {"a": 8.446, "c": 6.173}, "sites": [["Ba", "3f", 0.3123, 0, 0], ["Sr", "3g", 0.6407, 0, 0.5], ["As", "2e", 0, 0, 0.3035], ["P", "4h", "1/3", "2/3", 0.1918]], "relaxed_in": "r²SCAN+rVV10", "starting_structure": "a calculated one from the Open Quantum Materials Database"}, "ground_state": {"method": "r²SCAN+rVV10", "program": "our DFT code", "energy_above_hull_meV_per_atom": 81, "magnetic_order": "none"}, "notes_on_the_results": {"notes": ["The remaining notes are on the crystal's structure and ground state.", "At its size, the gap in r²SCAN+rVV10 is typically 20 to 40% too narrow, by our tests, and can be under half the real one."]}, "run_times": {"this_property": ["Our DFT code, r²SCAN+rVV10 single point with Bader charges (12 atoms, 150 k-points): 41 s on 4 vCPUs (AMD EPYC)."]}}